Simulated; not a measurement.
{"formula": "Pd8Au", "space_group": "I4/mmm", "property": "magnetic moments under pressure", "method": {"name": "r²SCAN, from cells of slightly less and more volume with the shape and atoms relaxed, at 0 K", "program": "dft", "known_error": "In our tests of r²SCAN on three strongly magnetic metals, the net moment's fall with pressure was within 12% of the measured one in two of them, but three times too small in YFe₂, and in 29 crystals whose d ln m/d ln V was 1 or more, another meta-GGA found no magnetic order in half, and typically differed by a factor of two in the rest."}, "notes": ["The values leave out spin–orbit coupling."], "caution": "The crystal's structure or ground state is in some doubt; see the notes after the results.", "structure": {"cell": {"a": 8.348, "c": 3.935}, "sites": [["Pd", "8h", 0.3318, 0.3318, 0], ["Pd", "8i", 0.3349, 0, 0], ["Au", "2a", 0, 0, 0]], "relaxed_in": "r²SCAN", "starting_structure": "a calculated one from the Alexandria database"}, "values": {"log_moment_slope_with_log_volume": 1.95, "hydrostatic_bulk_modulus_GPa": 179}, "ground_state": {"method": "r²SCAN", "program": "dft", "energy_above_hull_meV_per_atom": 7, "magnetic_order": "ferromagnetic"}, "notes_on_the_results": {"notes": ["With 2% less and more volume (steps of 0.02 in ln V), and the shape and atoms relaxed, in the same magnetic order, the pressure changes by +3.77 and −3.38 GPa, which is a bulk modulus of 179 GPa. Each 1% of volume changes a by 0.33% and c by 0.34%.", "The integral of the spin density's size, which is 0.31 μB per atom, changes by −4.56% when squeezed and by +3.24% when stretched, so d ln m/d ln V is 1.95. The net moment changes by −0.105 and +0.072 μB per formula unit.", "The remaining notes are on the crystal's structure and ground state.", "DFT often gives a metal weak moments that the real one lacks, so this one's may not be real."]}, "run_times": {"this_property": ["r²SCAN relaxation in a fixed cell, 5 runs (9 atoms, 648 k-points, spin-polarised): from 10 s (1 step) to 20 s (3 steps) on 16 vCPUs, summing to 80 s."]}}